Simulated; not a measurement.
{"property": "binding of a point defect to a dislocation", "host": "Si", "host_structure": "diamond-cubic", "dislocation": "Frank partial of interstitial type", "burgers_vector": "1/3⟨111⟩, 3.14 Å long", "line": "⟨110⟩", "fault_plane": "{111}", "form": "5/7 ring, with every atom fourfold (rings as seen along the line)", "defect": "interstitial Co", "series": ["Interstitials at the Frank partial of interstitial type in Si, by defect", "Interstitial Co at the dislocations of Si, by dislocation", "Interstitial Co at the Frank partial of interstitial type in diamond-cubic elements, by host"], "definition": "The defect's energy in the perfect crystal less that at its best place found at the core, each over the same cell without it, so that a positive value means attraction. The defect is defined by the atoms added and removed, and may take any shape. The main value has the Fermi level at the middle of each method's own gap, and on each side the charge that HSE06 makes stable there, among those found. The cores' own bands keep their filling.", "cell": "A periodic cell of 624 atoms, 15.4 Å long along the line, has two straight dislocations of opposite sign, joined by a ribbon of extrinsic stacking fault. Each lies 19 Å from the nearest other, and the cell was strained to cancel its mean stress, except along the line. One dislocation takes the defect.", "method": "Plane-wave PAW DFT in our DFT code, at 0 K, with no vibrations or spin–orbit coupling. Every run has a cutoff of 330 eV (the middle of its fade, and below the program's default for many elements) and Gaussian smearing of 0.01 eV. r²SCAN relaxed the structures, at its own lattice. The values in HSE06 and a dielectric-dependent r²SCAN hybrid (8.5% exact exchange, which is 1/ε∞ in r²SCAN) are single points on those. Each supercell's energy follows our DFT code's search for lower electronic states, magnetic ones included. The reference is a perfect supercell of 576 atoms with the same length along the line. Forces are under 0.02 eV/Å, at the k-point (¼, ¼, ¼). Charged cells have Kumagai and Oba's correction, with r²SCAN's static permittivity (a mean of 11.7), and the two cells are aligned by the potential at the atoms farthest from the cores. A charge counts only where our own test finds its carriers bound to the defect, and not spread through the cell or along a core. A carrier that only a hybrid's own relaxation would trap is missed.", "search": "At the core the learned potential PET-OMat made 96 relaxations, from unlike hollows and other places and from random leaps. At each charge of the main search another learned potential relaxed 76 starts. In 152 more in all, the interstitial had changed places with a near atom. DFT relaxed 23 structures: the lowest of those, and at other charges its own lowest, and some for their likeness to the crystal's best. The perfect crystal was searched likewise, with 12 in DFT. At the charge +1 HSE06 prefers a state at the core whose place or spin is like the crystal's, and which lies 0.05 eV above r²SCAN's best in r²SCAN, so every method takes that one.", "known_errors": "This kind of calculation missed its small check against measurements. In Si, r²SCAN binds neutral O 44% and neutral B 90% more strongly than measured, and neutral Au 53% more weakly, though measurements average over sites. A weaker check of sites, mostly against images of nitride alloys, passed with 9 of 10: in eight cases in GaN, AlN and diamond (four from one experiment) r²SCAN puts the solute on the observed side of the core, as its size alone would, and in GaN it picks the dislocation that gathers more Al, but not the one that gathers more Mg. Binding energies in other hosts, and the charge levels, are unchecked. In 15 repeats, a cell with 1.8 times the atoms changed r²SCAN's binding by 0.025 eV (3%) on average, and by up to 0.08 eV (20%) for a charged dopant in GaAs. In 5, a longer line changed it by 0.016 eV (1%) on average. In 29 random cases, two searches from different seeds, one twice as wide and neither with exchanges of atoms, gave main values within 0.05 eV in 25. For a vacancy and an interstitial in SiC they differed by 0.6 and 0.7 eV (19 and 66%). In 6 cases the energy at some charge differed by over 0.1 eV, so the other charges and the levels are less sure. On 67 bindings in 14 semiconductors, r²SCAN in VASP differed by 0.024 eV (2%) on average, and at most by 0.18 eV (43%), for Cu in InP. That leaves out five in which VASP ended in another spin state, and those in which it gave no value. In 58 tests of r²SCAN, PBEsol and RPBE on small cells, these settings gave forces within 0.5% of those at 600 eV with the default cores.", "charge": {"at_the_core": 0, "in_the_perfect_crystal": 1}, "binding_energy_eV": {"r²SCAN": 0.84, "HSE06": 0.26, "dielectric-dependent r²SCAN hybrid": 0.52}, "by_charge": {"+3": {"r²SCAN at the core": "leaves holes in a band", "r²SCAN in the perfect crystal": "leaves holes in a band"}, "+1": {"r²SCAN at the core": "10 Si at 2.34–2.74 Å, 2.0 μB, and metastable, as freeing carriers to a band gains 0.19 eV", "r²SCAN in the perfect crystal": "10 Si at 2.41–2.73 Å, 2.0 μB"}, "0": {"r²SCAN at the core": "7 Si at 2.19–2.62 Å, 1.0 μB", "r²SCAN in the perfect crystal": "10 Si at 2.39–2.72 Å, 1.0 μB", "binding_eV": {"r²SCAN": 1.0, "HSE06": 0.81}}, "−1": {"r²SCAN at the core": "7 Si at 2.19–2.62 Å, 0.0 μB, but not stable while the clean core is neutral, so the core itself may hold these carriers", "r²SCAN in the perfect crystal": "6 Si at 2.27–2.37 Å, 0.0 μB"}, "−3": {"r²SCAN at the core": "not calculated", "r²SCAN in the perfect crystal": "leaves electrons in a band"}}, "charge_levels": {"about": "Transitions between the charges that count, in eV above the perfect crystal's valence edge, so with no shallow, hydrogen-like ones. HSE06 has only the charges that r²SCAN makes stable in or near its gap, at the core or in the crystal. The core's are given only within the window in which the clean core stays neutral, as judged by the clean array's bands and by opening a bond to trap two carriers.", "r²SCAN": {"crystal's_gap": 0.77, "in_the_perfect_crystal": {"+1/0": 0.55}, "window": [0.16, 0.42], "at_the_core": "none found", "binding_eV_with_the_Fermi_level_at_the_window's_ends": [0.61, 0.87]}, "HSE06": {"crystal's_gap": 1.15, "in_the_perfect_crystal": {"+1/0": 1.13}, "window": [0.19, 0.8], "at_the_core": {"+1/0": 0.49}, "binding_eV_with_the_Fermi_level_at_the_window's_ends": [0.17, 0.48]}}, "by_place": {"about": "r²SCAN's binding at each unlike place that it relaxed, with the charge +1 there and in the perfect crystal. It leaves out 5 where the defect didn't hold that charge or the other dislocation changed, which may be lower.", "columns": ["x from the core's middle (Å)", "y", "the clean site's volume (% over the crystal's)", "nearest atoms", "binding (eV)"], "rows": [[5.1, 0.0, -7.8, "10 Si at 2.34–2.74 Å"], [-0.3, -2.5, 1.9, "6 Si at 2.31–2.59 Å", 0.31], [-1.1, -1.9, 3.8, "7 Si at 2.17–2.66 Å, with 0 μB, for 2 in the crystal", 0.27], [1.5, -6.6, -0.5, "9 Si at 2.39–2.77 Å", 0.07], [1.5, 5.0, -1.4, "10 Si at 2.35–2.86 Å", 0.05], [-4.0, 0.7, 5.3, "9 Si at 2.37–2.83 Å", 0.02]]}, "structures_in_r²SCAN": {"about": "Of the main states. Atoms are given in Å from the guest, with z along the line, and at the core y normal to {111}. The crystal's nearest neighbours are 2.36 Å apart. An interstitial's clean site is the six nearest atoms of the clean cell. A Löwdin charge depends on its basis, and suits only a comparison of the two places.", "clean_core": {"period_ang": 3.85, "in_7.70_ang_of_line": {"rings_of_3_4_5_or_7_atoms": {"5": 4, "7": 6}, "atoms_without_their_four_usual_neighbours": {}}, "shortest_and_longest_bonds_ang": {"Si–Si": [2.26, 2.54]}, "least_and_greatest_bond_angle_deg": [86, 133]}, "at_the_core": {"ang_from_the_core's_middle": 1.9, "side": "level with its middle", "clean_site's_Voronoi_volume_percent_over_the_crystal's": -1.9, "electron's_potential_energy_at_the_clean_site_over_the_far_atoms'_eV": 0.07, "nearest_atoms": "7 Si at 2.19–2.62 Å", "host_atoms_that_moved_over_0.3_bonds": 0, "Lowdin_charge_e": 0.46, "moment_added_to_the_cell_muB": 1.0, "guest's_Hirshfeld_moment_muB": 0.68, "atoms": ["Co 0.00 0.00 0.00", "Si -0.52 2.11 0.23", "Si 1.01 -0.88 1.78", "Si 0.30 -2.26 -0.31", "Si 0.79 1.42 -1.73", "Si 0.85 -0.89 -2.12", "Si -2.41 0.41 0.31", "Si 0.77 1.42 2.07", "Si -2.65 -2.07 0.62", "Si -1.66 -3.09 -1.28", "Si 3.15 -1.11 -1.97", "Si 3.29 -1.12 1.87", "Si -0.45 1.87 -3.65", "Si -3.66 1.28 -1.56", "Si 4.20 -0.33 -0.06", "Si 0.41 -2.21 3.57", "Si 2.91 2.52 -1.77"]}, "in_the_perfect_crystal": {"nearest_atoms": "10 Si at 2.41–2.73 Å", "host_atoms_that_moved_over_0.3_bonds": 0, "Lowdin_charge_e": 0.77, "moment_added_to_the_cell_muB": 2.0, "guest's_Hirshfeld_moment_muB": 1.61, "charge_correction_eV": 0.06, "atoms": ["Co 0.00 0.00 0.00", "Si 1.14 -0.80 1.97", "Si 1.14 -0.80 -1.97", "Si -2.28 -0.80 0.00", "Si 0.00 2.41 0.00", "Si 2.23 -1.58 0.00", "Si 1.12 1.58 1.93", "Si -2.23 1.58 0.00", "Si -1.12 -1.58 1.93", "Si 1.12 1.58 -1.93", "Si -1.12 -1.58 -1.93"]}}, "run_times": ["r²SCAN relaxation of the host alone in the dipole's cell, with a search for lower electronic states, in our DFT code (624 atoms): 403 s on 32 vCPUs (AMD EPYC).", "a search of a defect's sites and shapes, with the learned potential PET-OMat, 2 runs (576 to 624 atoms): 383 to 418 s each on 16 vCPUs (AMD EPYC).", "r²SCAN relaxation of the defect in the dipole's cell, with a search for lower electronic states, in our DFT code, 20 runs (625 atoms): 1,118 to 3,420 s each on 32 vCPUs (AMD EPYC, Intel Xeon).", "relaxations with a learned potential, and not DFT, 16 runs (577 to 625 atoms): 4 to 21 s each on one shared H100.", "HSE06 single point of the defect in the dipole's cell, with a search for lower electronic states, in our DFT code, 2 runs (625 atoms): 187 to 190 s each on one H100.", "HSE06 single point of the host alone in the dipole's cell, with a search for lower electronic states, in our DFT code (624 atoms): 51 s on one H200.", "HSE06 single point of the defect in the dipole's cell, with a search for lower electronic states, in our DFT code, 2 runs (625 atoms): 98 to 132 s each on one H200.", "r²SCAN relaxation of carriers that the clean core traps, in the dipole's cell, with a search for lower electronic states, in our DFT code, 2 runs (624 atoms): 420 to 443 s each on 32 vCPUs (AMD EPYC).", "dielectric-dependent r²SCAN hybrid single point of the defect in the dipole's cell, with a search for lower electronic states, in our DFT code (625 atoms): 99 s on one H200.", "dielectric-dependent r²SCAN hybrid single point of the host alone in the dipole's cell, with a search for lower electronic states, in our DFT code (624 atoms): 70 s on one H100.", "r²SCAN relaxation of the host alone in the perfect supercell, with a search for lower electronic states, in our DFT code (576 atoms): 321 s on 32 vCPUs (AMD EPYC).", "r²SCAN relaxation of the defect in the perfect supercell, with a search for lower electronic states, in our DFT code, 12 runs (577 atoms): 973 to 2,432 s each on 32 vCPUs (AMD EPYC, Intel Xeon).", "HSE06 single point of the defect in the perfect supercell, with a search for lower electronic states, in our DFT code, 3 runs (577 atoms): 64 to 257 s each on one H200.", "HSE06 single point of the host alone in the perfect supercell, with a search for lower electronic states, in our DFT code (576 atoms): 47 s on one H100.", "dielectric-dependent r²SCAN hybrid single point of the defect in the perfect supercell, with a search for lower electronic states, in our DFT code (577 atoms): 80 s on one H200.", "dielectric-dependent r²SCAN hybrid single point of the host alone in the perfect supercell, with a search for lower electronic states, in our DFT code (576 atoms): 56 s on one H200.", "r²SCAN relaxation of the defect in the dipole's cell, with a search for lower electronic states, in our DFT code, 3 runs (625 atoms): 58 to 72 s each on one H100."]}